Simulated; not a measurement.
{"formula": "Fe3Al2Si4", "space_group": "Cmcm", "property": "relaxed structure and ground state", "method": {"name": "AM05", "program": "VASP 6.6.1", "in_general": "The crystal is relaxed with density functional theory in VASP, a plane-wave PAW code, using AM05, a GGA functional, with spin. DFT starts from a learned potential's guess (PET-MAD or PET-OMat) where that lies near the starting structure, and from the starting structure too where the guess goes far. A few collinear magnetic orders are tried wherever a moment survives, and the relaxation keeps the starting symmetry unless such an order lowers it. All this is at 0 K, for perfectly ordered crystals, without zero-point energy, spin–orbit coupling, a Hubbard U or long-range dispersion forces. VASP gives the energies, forces and stresses, and our own optimiser moves the atoms and the cell, with the stress corrected for the finite cutoff."}, "values": {"volume_Å3_per_atom": 12.12, "density_g_per_cm3": 5.08, "formation_energy_eV_per_atom": -0.543, "band_gap_eV": 0.0, "magnetic_order": "none"}, "structure": {"cell": {"a": 3.624, "b": 12.09, "c": 9.955}, "sites": [["Fe", "4c", 0, 0.147, 0.25], ["Fe", "8f", 0, 0.3497, 0.1263], ["Al", "8f", 0, 0.4425, 0.6096], ["Si", "4c", 0, 0.758, 0.25], ["Si", "4c", 0, 0.9536, 0.25], ["Si", "8f", 0, 0.1803, 0.0127]], "relaxed_in": "AM05", "starting_structure": "a measured one from the Crystallography Open Database", "before_relaxation": {"space_group": "Cmcm", "cell": {"a": 3.669, "b": 12.385, "c": 10.147}, "sites": [["Fe", "4c", 0, 0.1472, 0.25], ["Fe", "8f", 0, 0.351, 0.1254], ["Al", "8f", 0, 0.4425, 0.6086], ["Si", "4c", 0, 0.7604, 0.25], ["Si", "4c", 0, 0.9552, 0.25], ["Si", "8f", 0, 0.1809, 0.015]]}}, "measured": ["Measured at 293 K: a = 3.669 Å, b = 12.385 Å and c = 10.147 Å (Yanson et al., Acta Crystallographica C, 1996; COD 2005762). The relaxed volume is 5.4% smaller. In the measured cell, the relaxed fractional coordinates put every atom within 0.03 Å of its measured place."], "notes_on_the_results": {"notes": ["Relaxed Fe₃Al₂Si₄: space group Cmcm, 18 atoms in the primitive cell, 12.12 Å³ per atom, 5.08 g/cm³", "Neighbours: Fe1 has 5 Si (2 at 2.25, 1 at 2.34 and 2 at 2.40 Å), 4 Al at 2.53 Å and 2 Fe at 2.74 Å. Fe2 has 7 Si at 2.31 to 2.53 Å, 2 Fe at 2.46 and 2.74 Å and 2 Al at 2.52 and 2.60 Å. Al has 4 Fe (1 at 2.52, 2 at 2.53 and 1 at 2.60 Å), 5 Si (2 at 2.53, 2 at 2.61 and 1 at 2.80 Å) and 2 Al at 2.59 and 2.80 Å. Si1 has 6 Fe (2 at 2.25 and 4 at 2.46 Å), 3 Si (1 at 2.36 and 2 at 2.72 Å) and 2 Al at 2.80 Å. Si2 has 5 Fe (1 at 2.34 and 4 at 2.53 Å), 1 Si at 2.36 Å and 4 Al at 2.61 Å. Si3 has 4 Fe (2 at 2.31, 1 at 2.34 and 1 at 2.40 Å), 3 Si (2 at 2.49 and 1 at 2.72 Å) and 2 Al at 2.53 Å.", "Formation energy: −0.543 eV per atom, from hcp Fe (space group P6_3/mmc, antiferromagnetic in AM05, unlike the real metal; AM05 puts this form 46 meV per atom lower than bcc Fe), fcc Al (space group Fm-3m) and Si (space group Fd-3m).", "Magnetism: no moments. No lower state came from starting with parallel or opposed spins.", "Band gap (AM05): none, so it is a metal. Its electrons could fill whole bands, but these overlap the next by at least 1.53 eV. The density of states at the Fermi level, averaged over about 0.1 eV, is 0.20 per eV per atom."]}, "run_times": {"this_calculation": ["VASP, AM05 single point, 19 runs: from 60 s (18 atoms, 108 k-points, light settings) to 11 min (18 atoms, 108 k-points, spin-polarised, light settings) on 32 vCPUs, summing to 58 min.", "The learned potential PET-OMat, finite-difference Hessian to precondition DFT's relaxation (18 atoms): 10 s on 4 vCPUs (AMD EPYC).", "VASP, AM05 relaxation (18 atoms, 96 k-points, 4 steps): 3.5 min on 32 vCPUs (Intel Xeon).", "VASP, AM05 single point with band energies (18 atoms, 192 k-points, bands at 131 k-points): 3.5 min on 32 vCPUs (AMD EPYC).", "Together these used 34 vCPU-hours."]}}